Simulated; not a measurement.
{"formula": "Bi2Pt2O7", "space_group": "Fd-3m", "property": "point defect", "of": {"defect": "Pt vacancy"}, "method": {"name": "r²SCAN supercell at one k-point, searched from several starting structures in PBEsol, corrected for its size, and set against HSE06's band edges", "program": "VASP 6.6.1, with our DFT code for the band edges and the permittivity, and pydefect 0.10.1 for the correction"}, "notes": ["At a charge of −2 or above, the vacancy's holes can bond the anions around it in many ways. So further starting structures brought those anions together, or moved one towards the empty site. The most promising new structures, if any, were also relaxed in r²SCAN, and count where it finds them clearly lower. A still lower one isn't ruled out.", "The remaining notes are on the crystal's structure and ground state.", "The ground state's two gaps alone don't show whether spin–orbit coupling has inverted the bands.", "With spin–orbit coupling a gap in r²SCAN is usually too narrow, unless the bands are inverted, so it needn't be nearer the real one than the gap without."], "caution": "Some of these results are doubtful; see the notes after them.", "structure": {"origin_choice": 2, "cell": {"a": 10.423}, "sites": [["Bi", "16c", 0, 0, 0], ["Pt", "16d", 0.5, 0.5, 0.5], ["O", "8a", 0.125, 0.125, 0.125], ["O", "48f", 0.4183, 0.125, 0.125]], "relaxed_in": "r²SCAN", "starting_structure": "a calculated one from the Materials Project"}, "values": {"host_band_gap_eV": 2.09, "stable_charges": [-3, -4], "further_charges_may_be_stable": true, "transition_levels": [{"charges": "-3/-4", "above_valence_band_eV": null, "below_conduction_band_eV": null}], "formation_energy_with_fermi_level_at_valence_band_top_eV": {"-3": null, "-4": 6.59}, "formation_energy_with_fermi_level_in_mid_gap_eV": 2.41, "growth_for_these_energies": {"chemical_potentials_from_elements_at_0_K_eV": {"Pt": -0.06}, "in_equilibrium_with": ["the phases into which the crystal would decompose, in its place", "solid Bi₂O₃ from the Materials Project", "solid BiPt₂O₄ from our own calculations", "solid Bi₃Pt₃O₁₁ from the Materials Project"]}}, "ground_state": {"method": "r²SCAN", "program": "our DFT code", "energy_above_hull_meV_per_atom": 11, "magnetic_order": "none"}, "notes_on_the_results": {"notes": ["Charges from +2 to −4 were calculated, in a supercell of 88 atoms whose images lie 10.4 Å apart. There, at one mean-value k-point, away from Γ, VASP relaxed 22 defect structures with PBEsol, and then, with r²SCAN, the best at each charge that the defect held. A relaxation stops, often at its first step in the second functional, once it is predicted to gain under 4 meV more in the first or 8 meV in the second, and that gain is counted. One that runs out of steps may have up to 50 meV left. The size correction (after Kumagai and Oba) uses a static permittivity of 34.", "Aligned by the mean electrostatic potential, HSE06's valence-band top lies 0.71 eV below r²SCAN's, and its conduction-band bottom 0.39 eV above r²SCAN's, whose gap is 0.99 eV with the supercell's settings. These values leave out spin–orbit coupling, which narrows the ground state's gap by 0.25 eV. Unless it is said below, a deep level stays put while those edges move, so its depth changes by that edge's shift.", "The level (−3/−4) isn't settled: at a charge of −3, no state was found that holds its hole, but with a calculated band mass of 1.8 free-electron masses that would be bound too tightly for a hydrogen-like model. It isn't known whether the defect can turn positive.", "At a charge of −4, its 6 nearest O (at first 2.03 Å away) move about 0.15 Å outwards.", "At a charge of −2 it or the atoms near it can rearrange, but the best such structure that was found misses being stable by 0.64 eV where it comes nearest: its 6 nearest O (at first 2.03 Å away) move by up to 0.2 Å outwards and 0.2 Å inwards, and two O have formed a bond of 1.54 Å.", "By these energies the crystal can't form from O₂ at 1000 K and 1 bar (−1.10 eV for O), so, of the growths that its competing phases allow, the one that needs the least of that gas is taken, whether or not it is the best. These energies put the crystal 11 meV per atom above its competing phases of other formulas, which is within the functional's error, so it is taken as level with them, which narrows the chemical potentials' range or fixes them.", "These further numbers aren't settled. By r²SCAN's own states, at −2, −3 and −4, (−3/−4) lies 0.96 eV inside the valence band, and the metastable (−2/−3) lies 0.76 eV above the valence-band top.", "With the Fermi level at the valence-band top, Bi on Pt's site and a distant vacancy of Bi together cost 2.3 eV less, so there this vacancy may turn into such a pair. Whether a charge more positive than −3 is stable isn't known, since that turns on an energy that this method can't give.", "These numbers aren't settled, and are only for information. With the Fermi level at the valence-band top, the formation energy came out at 6.05 eV or less at a charge of 0, 6.07 eV or less at −1, 6.15 eV or less at −2 and 6.34 eV or less at −3. A bound isn't a run's energy, but that of the next charge with a weakly bound carrier added.", "With the Fermi level less than 0.44 eV below the conduction-band bottom its energy is below zero, so it would form until it had pushed the Fermi level back.", "The remaining notes are on the crystal's structure and ground state.", "In our tests on compounds of Rh, Ir, Pd, Pt or Au with oxygen or a halogen, so narrow a gap in r²SCAN was typically 45 to 65% narrower than HSE06's, which may itself be too wide."], "on_the_method": {"known_error": "This sort of defect wasn't checked systematically, but donors' levels deeper than 0.1 eV were 0.4 eV from measured ones on average, and anion vacancies' 0.6 eV; formation energies were 0.5 eV off for Schottky and Frenkel pairs, nearly all in halides, and a like calculation of neutral oxygen vacancies was 0.8 eV off."}}, "run_times": {"this_property": ["Our DFT code, HSE06 single point (22 atoms, 4×4×4 k-mesh): 23 s on 16 vCPUs (AMD EPYC).", "Our DFT code, r²SCAN single point with band energies (22 atoms, 4×4×4 k-mesh, bands at 4 k-points): 14 s on 4 vCPUs (Intel Xeon).", "Our DFT code, r²SCAN DFPT Γ-point phonons, permittivity and Born charges with their ground state (22 atoms, 5×5×5 k-mesh, further k-points of its own for the field's response): 86 s on 16 vCPUs (AMD EPYC).", "Our DFT code, r²SCAN DFPT Γ-point phonons with their ground state (22 atoms, 7×7×7 k-mesh): 2.9 min on 16 vCPUs (AMD EPYC).", "pydefect, finite-size charge corrections, 17 runs: 1 to 4 s each on 4 vCPUs, summing to 43 s.", "Its runs, timed or not, include those on the perfect crystal, and any on an element, but not those behind its hull of competing phases."]}}